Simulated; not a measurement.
{"formula": "NaCeScCl6", "space_group": "C2/c", "property": "band gap", "method": {"name": "HSE06, without phonons or spin–orbit coupling", "program": "dft", "known_error": "We have no test on such magnets, and in our tests on 44 magnetic insulators of 3d metals HSE06 missed the measured gap by 0.7 eV on average."}, "notes": ["The least direct gap is taken within one spin.", "Coordinates of k are in the reciprocal axes of the conventional cell.", "The remaining notes are on the crystal's structure and ground state.", "r²SCAN+U can choose the wrong magnetic order, or give one to a crystal that really has none."], "caution": "The crystal's structure or ground state is in some doubt; see the notes after the results.", "structure": {"cell": {"a": 6.91, "b": 11.62, "c": 12.365, "beta": 91.04}, "sites": [["Na", "4a", 0, 0, 0], ["Ce", "4e", 0, 0.3457, 0.25], ["Sc", "4e", 0, 0.6577, 0.25], ["Cl", "8f", 0.1513, 0.1791, 0.6322], ["Cl", "8f", 0.1581, 0.4833, 0.6213], ["Cl", "8f", 0.193, 0.1675, 0.1326]], "relaxed_in": "r²SCAN+U (U = 1 eV on Ce)", "starting_structure": "a calculated one from the Alexandria database"}, "values": {"band_gap_eV": 1.39, "gap_type": "indirect", "valence_top_at": "Γ", "conduction_bottom_at": "zone-boundary point k = (0.5, 0.5, 0)", "least_direct_gap_eV": 1.5, "least_direct_gap_at": "zone-boundary point k = (0.5, 0.5, 0)", "sizes_of_the_largest_moments_within_atomic_spheres_μB": {"Ce": 1.1, "Sc": 0.48}}, "ground_state": {"method": "r²SCAN+U", "program": "dft", "energy_above_hull_meV_per_atom": 42, "band_gap_eV": 0.46, "magnetic_order": "ferromagnetic", "kind_of_order_is_decided_in_this_method": false}, "notes_on_the_results": {"notes": ["Both edges belong to the majority spin.", "The remaining notes are on the crystal's structure and ground state.", "The crystal's relaxation began in space group P-31c with 18 atoms in the primitive cell, and didn't keep that symmetry.", "The magnetic order is undecided, since the lowest states are too close to rank with confidence.", "The gap depends on the order: in r²SCAN+U and on the same k-points, another state, with opposed spins and no net moment, has a gap that is 0.10 eV wider."]}, "run_times": {"this_property": ["HSE06 single point with band energies (18 atoms, 18 k-points, bands at 6 k-points, spin-polarised): 23 min on 16 vCPUs (Intel Xeon)."]}}